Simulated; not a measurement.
{"formula": "BaAcAlS4", "space_group": "P2_1/m", "property": "spin–orbit splittings at the band edges", "method": {"name": "r²SCAN with spin–orbit coupling", "program": "dft", "known_error": "In our tests on 11 semiconductors with no atom heavier than tellurium, r²SCAN's split-off energies were typically 5% under the measured ones (in Carrier and Wei, arXiv:cond-mat/0403409), while its gaps are usually too narrow, and its spin splittings have had only one test against measurement (Sakano et al., arXiv:1205.3005)."}, "notes": ["The bands, and so the gap, were made self-consistent with spin–orbit coupling, with no atom moved.", "The crystal has an inversion, which with time reversal keeps every level twofold, so no band's spins are split.", "Coordinates of k are in the reciprocal axes of the conventional cell.", "The remaining notes are on the crystal's structure and ground state.", "The gap in r²SCAN+rVV10 is typically 20 to 30% too narrow, by our tests."], "values": {"r²SCAN_gap_without_the_coupling_eV": 2.37, "r²SCAN_gap_with_the_coupling_eV": 2.37, "valence_top_at": "Γ", "conduction_bottom_at": "zone-boundary point k = (0.5, 0, 0)", "valence_spin_splitting_meV": 0, "valence_spin_splitting_coefficient_α_eV_Å": 0, "conduction_spin_splitting_meV": 0, "conduction_spin_splitting_coefficient_α_eV_Å": 0}, "structure": {"cell": {"a": 6.742, "b": 6.711, "c": 8.625, "beta": 108.18}, "sites": [["Ba", "2e", 0.2255, 0.25, 0.4302], ["Al", "2e", 0.7184, 0.25, 0.8029], ["Ac", "2e", 0.275, 0.25, 0.948], ["S", "2e", 0.9005, 0.25, 0.0699], ["S", "2e", 0.9161, 0.25, 0.6387], ["S", "4f", 0.5037, 0.0054, 0.246]], "relaxed_in": "r²SCAN+rVV10", "starting_structure": "a calculated one from the Alexandria database"}, "ground_state": {"method": "r²SCAN+rVV10", "program": "dft", "energy_above_hull_meV_per_atom": 0, "magnetic_order": "none"}, "notes_on_the_results": {"notes": ["Without the coupling, neither edge is a threefold level that lies clear of the other bands, so no split-off energy is given."]}, "run_times": {"this_property": ["r²SCAN single point, 2 runs (14 atoms): 18 s (24 k-points) and 38 s (96 k-points) on 4 vCPUs (Intel Xeon).", "r²SCAN single point with band energies, 2 runs (14 atoms, 24 k-points): 11 s (bands at 47 k-points) and 20 s (bands at 84 k-points) on 16 vCPUs (Intel Xeon).", "r²SCAN+SOC single point with band energies (14 atoms, 24 k-points, with a search for the band edges over many further k-points): 11 min on 16 vCPUs (Intel Xeon).", "Together these used 3.1 vCPU-hours."]}}